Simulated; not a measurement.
{"formula": "TiN", "space_group": "Fm-3m", "property": "dilute substitutional solute", "of": {"solute": "Ru"}, "method": {"name": "r²SCAN supercell, relaxed in a fixed cell and corrected for its strain", "program": "dft", "known_error": "In pure non-magnetic metals, plain r²SCAN missed 22 measured heats of solution by 0.13 eV on average and up to 0.5, 32 changes of volume by 0.6 Å³ and up to 3.8, with transition metals' the worst, and 18 bindings with a vacancy by 0.07 eV and up to 0.2, and all three heats at saturation were 0.3 to 0.7 eV too high; no compound was checked."}, "notes": ["One atom of Ru took the place of one of Ti or N in a supercell of 72 atoms that repeats every 9.5 Å, and the atoms were relaxed in the fixed cell. Each of two unlike sites was calculated.", "No site between the atoms was calculated. Each relaxation kept its starting symmetry, so a lower form with less would have been missed. Zero-point motion and the entropy of vibrations are left out."], "values": {"replaces": "Ti", "heat_of_solution_from_its_element_eV": 2.13, "chemical_potential_of_the_replaced_atom_for_that_heat_from_its_element_eV": -2.86, "heat_of_solution_at_saturation_eV": 2.13, "change_of_volume_Å3_per_solute_atom": 0.8, "strongest_binding_with_a_neighbouring_vacancy_that_is_not_rare_at_that_chemical_potential_eV": 0.1, "that_vacancy_is_of": "Ti"}, "structure": {"cell": {"a": 4.232}, "sites": [["Ti", "4a", 0, 0, 0], ["N", "4b", 0.5, 0.5, 0.5]], "relaxed_in": "r²SCAN", "starting_structure": "a measured one from the Crystallography Open Database"}, "ground_state": {"method": "r²SCAN", "program": "dft", "energy_above_hull_meV_per_atom": 0, "magnetic_order": "none"}, "notes_on_the_results": {"notes": ["Its heat of solution on Ti is 2.13 eV, counted from hcp Ru (space group P6_3/mmc). That is for the growth of the host that favours the solute most, with a chemical potential, counted from the element at 0 K, of −2.86 eV for Ti, in equilibrium with N₂ gas at 1000 K and 1 bar. It would be 5.29 eV on N, in the growth that favours each. So those differences aren't site preferences. In a growth in which the host is poorest in Ti, the Ru prefers the site of Ti to that of N by 5.05 eV. In a growth in which the host is poorest in N, the Ru prefers the site of Ti to that of N by 1.27 eV. None of the compounds of Ru that were calculated would form first in that growth, so the heat at saturation is the same. The higher that is, the less dissolves.", "Relaxing moves the nearest atoms: 6 N by 0.03 Å outwards on average. By the cell's stress and the host's bulk modulus, each atom of Ru would swell the crystal by 0.8 Å³, or 8% of a mean atom's volume. The Ru has next to no moment.", "Its binding energy with a vacancy of Ti at 2.99 Å is 0.10 eV, so they attract. There the Ru, which is on Ti, moves 0.05 Å towards the empty site. With other neighbours it is 1.19 eV for N at 2.12 Å. Each is counted from the solute and the vacancy in cells of their own, with every cell corrected for its strain. A lone vacancy takes 0.17 eV on Ti and 2.02 eV on N, in the growth for which the heat of solution is given. A kind that takes over 0.3 eV more than the cheapest is rare, and its binding doesn't count."]}, "run_times": {"this_property": ["Choice of a supercell: 6 s on 16 vCPUs (Intel Xeon).", "r²SCAN single point, 3 runs (2 atoms, 7,776 k-points): 40 to 46 s each on 4 vCPUs (Intel Xeon), summing to 2.1 min.", "r²SCAN single point, 14 runs: from 23 s (72 atoms, 3×3×3 k-mesh, spin-polarised) to 5.3 min (71 atoms, 6×6×6 k-mesh) on 16 vCPUs (AMD EPYC), summing to 24 min.", "r²SCAN relaxation in a fixed cell, 12 runs (3×3×3 k-mesh): from 18 s (72 atoms, 4 steps) to 2.0 min (71 atoms, 7 steps) on 16 vCPUs (AMD EPYC), summing to 8.9 min.", "Together these used 8.9 vCPU-hours.", "Its runs, timed or not, include those on the perfect crystal, but not any shared ones behind its elements' energies and its competing phases."]}}